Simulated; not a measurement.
{"property": "capture of carriers at a defect's level", "host": "bixbyite In₂O₃", "formula": "In2O3", "space_group": "Ia-3", "defect": "Al on a site of In next to Mo on a site of In", "symbol": "Al_In–Mo_In", "level": "(+2/+1)", "lies_on": "site 1 of In's 2 kinds (6 O at a mean 2.18 Å in the crystal) and site 2 of In's 2 kinds (6 O at a mean 2.19 Å in the crystal)", "series": ["Capture at the levels of Al_In–Mo_In in bixbyite In₂O₃", "Capture at the (+2/+1) level of Al_In in bixbyite In₂O₃, alone and with a neighbouring defect", "Capture at the (+2/+1) level of Mo_In in bixbyite In₂O₃, alone and with a neighbouring defect"], "method": "Every value is calculated by DFT, and not measured, in our plane-wave PAW DFT code. Each is under its method's name: the screened hybrid HSE06; DD-r²SCAN, which is r²SCAN with a share of 1/ε∞ = 0.232 of unscreened exact exchange; the middle-range hybrid HISS; or plain r²SCAN, whose gap is too narrow. The cell has 160 sites, on r²SCAN's lattice, with one mean-value k-point and smooth cutoffs centred on 510 eV (HSE06 and HISS) and 540 eV (DD-r²SCAN and r²SCAN). Each charge's start came from a search of many sites, shapes and spins in r²SCAN and HSE06, on an earlier build. HSE06 relaxed those starts. To find two states that a downhill path joins, one charge's structure is then given the other charge and relaxed. Each method relaxed both states at those spins, and followed each along the line through the minima, with closed shells kept unpolarised. Lower electronic states were searched for at both minima's structures, and not at the other points. The points take a looser SCF tolerance than the default, which moved a test's energy by under 0.2 meV. Where the carrier leaves its orbital on the defect, the difference of the two curves is extended as a straight line. Levels have Kumagai and Oba's correction (Phys. Rev. B 89, 195205), and count from that method's own band edges. The ions beyond the cell are added, as a second vibration that a point charge displaces, to the relaxation energies, Huang–Rhys factors, light, barriers and cross-sections. Cross-sections follow Alkauskas, Yan and Van de Walle (Phys. Rev. B 90, 075202), on each method's anharmonic curves. All take HSE06's electron–phonon coupling with the bands within 26 meV of the edge, uncorrected for the cell's charge, and a point charge's Sommerfeld factor at HSE06's harmonic mean mass. That analysis is by our own code. There is no spin–orbit coupling, dispersion term, vibrational entropy or narrowing of the gap by vibrations.", "lab_check": {"result": "This kind missed most of the marks that were set before it was compared with measurements. Only its levels passed. The figures are HSE06's, mostly for Si, Ge and GaN, and no gate oxide or silicon nitride was checked.", "levels": "Passed in HSE06 and DD-r²SCAN, and missed in the other two. 55 of 57 were found, and missed by 0.13 eV on average (10% of the gap), and by up to 0.67. DD-r²SCAN's missed by 0.13, HISS's by 0.18 and r²SCAN's by 0.28. Differences within a host missed by 0.14 eV, which is 90% of their mean size, though those over 0.2 eV had the right sign in 93% of pairs. The only three in oxides (Ga₂O₃ and ZnO) were all about 0.4 eV too shallow (34 to 71% of their depth). HSE06's gaps of GaN and AlN are 8% too narrow, and the other hybrids' 5 to 16% too wide. Oxides' gaps may be further off.", "relaxation_energies": "Missed. 20 were too large by 0.17 eV on average (53% of the measured mean), as an offset and not a factor, and the other hybrids' were larger still. In GaN about 0.07 eV of that comes from how the measured ones are defined. Changes within a host were good to 28%, and those over 0.1 eV had the right sign in 96% of pairs. Ten phonon energies were 37% too low, largely as they leave out the ions beyond the cell.", "light": "Missed. All 16 energies were too low, by 0.45 eV on average (17%; DD-r²SCAN's missed by 12% and HISS's by 11%) and by up to 1.3 in ZnO, though changes over 0.2 eV within a host all had the right sign. Ten widths in GaN were within 11% on average, but their order was unreliable.", "cross_sections": "Missed badly. 30 of 44 got a value. The 16 that release under three times their relaxation energy were off by a median factor of 10, and by up to 10⁵. The other 14 were off by a median factor of about 6,000, and by up to 10¹⁰ or more, nearly all too low, as were all 7 at attractive centres.", "barriers": "Missed. The cross-sections' own had a value for only 11, which missed by 0.02 eV on average, or as much as their size. Of the 16 classical barriers on the curves, 8 were under 0.1 eV, and the rest were 0.12 to 2.3 eV. So a high barrier or a small cross-section here doesn't show that the real capture is slow."}, "known_error": "A random sample, of 69 levels of 25 defects, was repeated in HSE06 in a cell about twice as large, at one k-point. In gaps over 2 eV the levels moved by 0.3% of the gap on average, the relaxation energies by 1.5% of their mean and the barriers by 5% of theirs. In narrower gaps those were 1.3%, 7% and 27%, the last mostly in a few cases. Cross-sections typically moved under twofold, but at worst by over 10⁵ (in Ge). By the later, fuller set of those repeats, about one in nine distances between the minima, and one in seven Huang–Rhys factors, moved by 10% or more. Searching 26 crossings in all coordinates changed their barriers by about 20% of their mean, and lowered 5 by over 0.1 eV. In a small cell, VASP's HSE06 repeated 172 sums of the two relaxation energies to 0.3% of their mean in the wider gaps, and to 0.5% in the narrower. In one more it ended in another electronic state, and was 55% higher. A barrier that rests on an extended curve is rough. Searching 61 defects again, with three times the random moves, found a lower state at 7 of their 183 stable charges (4%).", "definitions": "Q is the mass-weighted distance along the straight line from the higher charge's minimum (x = 0) to the lower's (x = 1). A charge's relaxation energy is its energy at the other's structure above its own minimum. Its phonon energy is from the cell's curvature along Q about that minimum, and its Huang–Rhys factor counts the phonons in its relaxation. A barrier on the curves is the least classical energy at which the two states meet, with the carrier at its band's edge. Tunnelling or a crossing off the line can make a real activation energy far lower, and a repulsive centre's field adds to it. Marcus's is (released − λ)²/4λ, for the mean relaxation energy λ, where the two are within twofold. A capture is inverted if it releases more than the final charge's relaxation energy. Light's energies are vertical ones, between the level and that band's edge. They're given where they lie in the gap and both charges keep the carrier on the defect, and don't show that it glows. A width is at half height, for a Gaussian. It takes one vibration along the line for all those in the cell, and so is narrower than they would give wherever soft and stiff ones both take part. A cross-section is for direct capture by many phonons alone, into one final structure, and is the coefficient over √(3kT/m), with the density-of-states mass. It leaves out capture through excited or hydrogen-like states, other vibrations, Auger capture and light, so a real one can be far larger. The carrier is taken to be in its band, though many oxides trap holes by themselves. A host's atom between the sites, with an empty site beside it, has sometimes just swung aside by about 1 Å, with its bonds whole. A small v is a vacancy.", "notes_with_values_in_HSE06_unless_they_name_another_method": ["In this host HSE06 traps a hole with no defect, about 0.12 eV from its band's edge. So a defect binds one only by as much as its level is deeper than that.", "Some of these results are doubtful; see the notes after them."], "band_gap_eV": {"HSE06": 2.6, "DD-r²SCAN": 3.52, "HISS": 3.55, "r²SCAN": 1.67}, "level_above_valence_band_eV": {"HSE06": 2.42, "DD-r²SCAN": 2.76, "HISS": 2.72, "r²SCAN": 1.79}, "distance_between_the_minima_u½Å": {"HSE06": 3.0, "DD-r²SCAN": 3.02, "HISS": 2.97, "r²SCAN": 2.91}, "longest_move_of_an_atom_Å": {"HSE06": 0.43, "DD-r²SCAN": 0.43, "HISS": 0.42, "r²SCAN": 0.41}, "part_of_each_relaxation_energy_from_ions_beyond_the_cell_eV": 0.22, "states": [{"charge": 2, "net_spin_μB": 1, "structure_in_HSE06": "One Mo lies on a 6-fold site of In, with 6 O at 1.81 to 2.24 Å. One Al lies on a 6-fold site of In, with 5 O at 1.84 to 1.97 Å. Those two atoms are 3.52 Å apart.", "relaxation_energy_eV": {"HSE06": 1.1, "DD-r²SCAN": 1.19, "HISS": 1.27, "r²SCAN": 0.94}, "phonon_energy_meV": {"HSE06": 33, "DD-r²SCAN": 34, "HISS": 36}, "Huang_Rhys_factor": {"HSE06": 30.0, "DD-r²SCAN": 31.0, "HISS": 32.0}}, {"charge": 1, "net_spin_μB": 2, "structure_in_HSE06": "One Mo lies on a 6-fold site of In, with 6 O at 2.01 to 2.17 Å. One Al lies on a 6-fold site of In, with 6 O at 1.94 to 2.15 Å. Those two atoms are 3.30 Å apart.", "relaxation_is_a_rough_one_from_an_extended_curve_in": "HSE06 and DD-r²SCAN", "relaxation_energy_eV": {"HSE06": 1.15, "DD-r²SCAN": 1.22, "HISS": 1.29}, "phonon_energy_meV": {"HSE06": 31, "DD-r²SCAN": 31, "HISS": 32}, "Huang_Rhys_factor": {"HSE06": 33.0, "DD-r²SCAN": 35.0, "HISS": 37.0}}], "electron_capture": {"reaction": "Al_In–Mo_In(+2) + e⁻ → Al_In–Mo_In(+1)", "centre": "attractive", "energy_released_eV": {"HSE06": 0.18, "DD-r²SCAN": 0.76, "HISS": 0.82, "r²SCAN": -0.12}, "barrier_rests_on_an_extended_curve_in": "HSE06 and DD-r²SCAN", "barrier_on_the_curves_eV": {"DD-r²SCAN": 0.05, "HISS": 0.05}, "Marcus's_barrier_eV": {"HSE06": 0.2, "DD-r²SCAN": 0.04, "HISS": 0.04}, "absorbed_light_that_frees_the_carrier_eV": {"HSE06": 1.28, "DD-r²SCAN": 1.95, "HISS": 2.09, "r²SCAN": 0.82}, "no_cross_section": "No usable electron–phonon coupling was obtained."}, "hole_capture": {"reaction": "Al_In–Mo_In(+1) + h⁺ → Al_In–Mo_In(+2)", "centre": "repulsive", "energy_released_eV": {"HSE06": 2.42, "DD-r²SCAN": 2.76, "HISS": 2.72, "r²SCAN": 1.79}, "barrier_rests_on_an_extended_curve_in": "HSE06, DD-r²SCAN and HISS", "Marcus's_barrier_eV": {"HSE06": 0.37, "DD-r²SCAN": 0.5, "HISS": 0.41}, "emitted_light_eV": {"HSE06": 1.32, "DD-r²SCAN": 1.57, "HISS": 1.45, "r²SCAN": 0.85}, "no_cross_section": "No usable electron–phonon coupling was obtained."}, "agreement_between_methods": {"the_level_lies": {"in the gap's upper half": "HSE06, DD-r²SCAN and HISS", "outside the gap": "r²SCAN"}, "the_lower_barrier_on_the_curves_is": {"the electron's": "HSE06, DD-r²SCAN and HISS"}, "the_electron's_capture_is": {"not inverted": "HSE06, DD-r²SCAN and HISS"}, "the_hole's_capture_is": {"inverted": "HSE06, DD-r²SCAN and HISS"}, "range_of_λ_among_the_hybrids_as_percent_of_its_mean": 13}, "atoms_in_HSE06": {"orbital_that_takes_the_carrier": "By Löwdin's projections at x = 0.5 and one k-point, which can make like atoms differ, it has 68% on Mo1 (mostly d), 8% on O1 (mostly p) and 5% on O3 (mostly p), and 1% on the half of the atoms that is furthest from the defect.", "bonds_and_near_distances_that_change_most_Å_from_+2_to_+1": ["O1–Al1 2.736 → 2.152", "O1–Mo1 1.809 → 2.010", "In2–O3 2.414 → 2.277", "O3–Mo1 1.908 → 2.018", "O2–Al1 1.839 → 1.945", "In1–O1 2.379 → 2.278"], "columns": "atom | place at x = 0, in Å from the defect's middle | move to x = 1, in Å | moments at x = 0 and 1, in μB | Bader charges likewise", "nearest_atoms": ["Mo1 | 1.19 0.11 -1.30 | -0.06 -0.01 0.04 | 0.82 1.63 | 2.65 2.33", "Al1 | -1.19 -0.11 1.30 | 0.13 0.12 -0.08 | 0.00 0.01 | 2.57 2.58", "O1 | 0.73 1.32 -0.03 | -0.34 -0.07 0.25 | -0.01 0.03 | -1.16 -1.33", "O2 | -2.39 -1.26 2.07 | 0.07 0.04 -0.04 | 0.00 0.00 | -1.45 -1.42", "O3 | 0.58 -1.12 -2.62 | -0.09 -0.03 -0.08 | 0.00 0.03 | -1.23 -1.27", "O4 | 2.57 0.94 -2.37 | 0.03 0.04 0.03 | 0.04 0.05 | -1.25 -1.29", "O5 | -2.17 0.88 -0.05 | -0.09 0.00 -0.03 | 0.00 0.00 | -1.43 -1.41", "O6 | 2.54 -0.86 -0.29 | 0.05 0.00 0.04 | 0.05 0.06 | -1.25 -1.29", "O7 | 0.19 -0.76 2.50 | 0.05 0.00 0.00 | 0.00 0.00 | -1.42 -1.41", "O8 | -1.83 1.31 2.49 | 0.01 0.04 -0.02 | 0.00 0.00 | -1.42 -1.41", "O9 | -0.20 -1.14 -0.06 | 0.03 -0.05 -0.03 | 0.01 0.02 | -1.41 -1.39", "O10 | -0.06 1.43 -2.48 | 0.01 0.00 0.04 | 0.02 0.03 | -1.29 -1.29", "In1 | -1.06 2.57 -0.98 | -0.01 -0.01 0.03 | 0.01 0.01 | 1.97 1.97", "In2 | -1.07 0.11 -3.87 | 0.03 -0.03 0.02 | 0.01 0.02 | 1.98 1.97"]}, "curves_in_HSE06": {"columns": "x | Q in u½Å | the cell's energy in eV above its own minimum, of Al_In–Mo_In(+2) | of Al_In–Mo_In(+1). Brackets mark a point that the curve leaves out, as one charge's electrons are changing their state there or before it, and a dash one that wasn't obtained.", "points": ["-1.36 | -4.07 | 2.597 | (2.955)", "-1.01 | -3.03 | 1.407 | (1.775)", "-0.68 | -2.04 | 0.616 | (0.994)", "-0.36 | -1.08 | 0.164 | (0.551)", "0.00 | 0.00 | 0.000 | (0.396)", "0.25 | 0.75 | 0.070 | (0.471)", "0.50 | 1.50 | 0.263 | 0.237", "0.75 | 2.25 | 0.549 | 0.061", "1.00 | 3.00 | (0.878) | 0.000", "1.38 | 4.15 | (1.498) | 0.180", "1.67 | 5.02 | (2.303) | 0.681", "1.90 | 5.71 | (3.333) | 1.487", "2.10 | 6.30 | (4.729) | 2.697"]}, "host_crystal": {"primitive_cell_Å": ["5.0785 5.0785 5.0785", "5.0785 -5.0785 -5.0785", "-5.0785 5.0785 -5.0785"], "supercell_matrix": [[-1, 1, 0], [-1, -1, -2], [-1, -2, -1]], "nearest_image_Å": 14.4, "means_over_directions_in_r²SCAN": {"optical_permittivity": 4.31, "static_permittivity": 10.5, "mean_longitudinal_optical_phonon_meV": 70}, "masses_of_one_band_and_valley_in_HSE06": {"electron": {"density_of_states": 0.22, "harmonic_mean": 0.22}, "hole": {"density_of_states": 5.0, "harmonic_mean": 4.4}}}, "notes_on_the_results": {"notes_with_values_in_HSE06_unless_they_name_another_method": ["At the other charge's structure Al_In–Mo_In(+1) has a lower electronic state than the one whose values are given: by 0.08 eV in HISS (net spin 2 μB).", "When the lowest Al_In–Mo_In(+2) was given an electron, a carrier stayed spread over the cell as it relaxed.", "In HSE06, DD-r²SCAN and HISS the carrier changes its orbital on the defect between the minima. The curves keep to one orbital, so barriers beyond that change are less sure.", "In r²SCAN the level lies outside the gap, so one of the two charges would give up its carrier to a band.", "In r²SCAN the two states didn't keep one localised orbital and their own minima along the line, so there are no curves."]}, "run_times": ["HSE06 relaxation and search for lower electronic states in our DFT code, 4 runs (160 atoms): 36 to 54 s each on one H100.", "HSE06 in our DFT code: both charges' relaxations, the points of both curves, and the searches for lower electronic states (160 atoms): 351 s on one H100.", "HSE06 relaxation of the perfect supercell, and band edges in the primitive cell, in our DFT code (160 atoms): 18 s on one H200.", "HSE06 electron–phonon couplings with the band edges in our DFT code (160 atoms): 165 s on one H100.", "DD-r²SCAN in our DFT code: both charges' relaxations, the points of both curves, and the searches for lower electronic states (160 atoms): 462 s on one H100.", "DD-r²SCAN relaxation of the perfect supercell, and band edges in the primitive cell, in our DFT code (160 atoms): 17 s on one H100.", "HISS in our DFT code: both charges' relaxations, the points of both curves, and the searches for lower electronic states (160 atoms): 493 s on one H100.", "HISS relaxation of the perfect supercell, and band edges in the primitive cell, in our DFT code (160 atoms): 38 s on one H200.", "r²SCAN in our DFT code: both charges' relaxations, the points of both curves, and the searches for lower electronic states (160 atoms): 1,684 s on 32 vCPUs (Intel Xeon 6975P-C).", "r²SCAN relaxation of the perfect supercell, and band edges in the primitive cell, in our DFT code (160 atoms): 28 s on 32 vCPUs (AMD EPYC)."]}